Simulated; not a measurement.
{"formula": "Nd4Si3S12", "space_group": "R3c", "property": "phonon spectrum", "method": {"name": "harmonic phonons by finite displacements in r²SCAN", "program": "Our DFT code for the forces and phonopy 4.13 for the interpolation, with our own scripts for the force constants and sums", "known_error": "In our tests of r²SCAN on insulators without moments, the highest optical frequency at Γ, without any longitudinal shift, was typically 1.3% from the measured one (91 crystals) and the entropy at 298 K 1.2% (62), with nine in ten within about 6 and 4%, but one soft polar mode was 30% too low."}, "notes": ["The force constants are from frozen waves at 4 distinct wavevectors, on a superlattice that is at least 15 Å across.", "The LO–TO splitting is from Born charges and ε∞ found by perturbation theory in our DFT code with r²SCAN.", "The optical frequencies at Γ are without the shift of the longitudinal modes.", "The sums over the modes are given whether or not the crystal survives to each temperature, and leave out anharmonicity and thermal expansion.", "The sums also lack the part of the 4f electrons that are held in the core.", "An instability between the calculated wavevectors could be missed, as could a weak one to a uniform strain.", "The Debye temperature is that of a Debye spectrum with the same mean frequency, and can lie far from the usual one, which rests on the sound waves.", "The dispersion's lines are in the reciprocal axes of the conventional cell, and run from Γ up to the wave that doubles the primitive cell. A point with * is interpolated, which is least sure for the lowest branches, and can make a real mode imaginary. At ζ = 0 the longitudinal modes have their shift for that direction. Only the lowest and the highest modes are listed, and … stands for the rest.", "Wavevectors q are in the reciprocal axes of the conventional cell. After ≡ comes the shortest equivalent one.", "Our tests of these vibrations against measurement had no crystal with a partly filled 4f shell in the core.", "The remaining notes are on the crystal's structure and ground state.", "A real form can lie above another if it is made at high pressure or temperature. DFT can also misrank two forms, as r²SCAN puts rutile above anatase, and hcp Co above bcc.", "Nd is calculated as trivalent, with its 4f electrons held in the core, so their moment and levels are left out. Its PAW file is pslibrary's, regenerated with an added f projector that was set by agreement with VASP.", "The gap in r²SCAN is usually too narrow, but the 4f levels that are left out, above all Pr's and Tb's, can really lie inside a wide gap, and make the real one narrower still."], "structure": {"cell": {"a": 19.219, "c": 7.961}, "sites": [["Nd", "6a", 0, 0, 0], ["Nd", "18b", 0.0039, 0.2325, 0.2097], ["Si", "18b", 0.1476, 0.4674, 0.325], ["S", "18b", 0.0657, 0.3991, 0.5182], ["S", "18b", 0.0838, 0.2018, 0.5083], ["S", "18b", 0.1254, 0.0609, 0.7496], ["S", "18b", 0.1531, 0.3809, 0.1698]], "relaxed_in": "r²SCAN", "starting_structure": "a calculated one from the Materials Project"}, "values": {"has_imaginary_modes": false, "highest_frequency_cm-1": 570, "optical_frequencies_at_gamma_cm-1": [21, 21, 47, 47, 53, 58, 62, 62, 67, 74, 74, 81, 85, 87, 87, 91, 91, 99, 107, 108, 108, 109, 109, 114, 116, 116, 132, 137, 137, 140, 141, 141, 144, 146, 146, 146, 153, 159, 159, 159, 162, 162, 163, 163, 163, 184, 184, 184, 195, 198, 198, 199, 200, 200, 205, 205, 212, 215, 215, 219, 220, 220, 226, 236, 236, 238, 239, 243, 243, 262, 262, 267, 274, 274, 274, 277, 277, 282, 286, 286, 290, 293, 294, 294, 300, 308, 308, 404, 404, 405, 406, 406, 406, 481, 481, 483, 483, 493, 498, 516, 520, 524, 524, 527, 527, 551, 551, 556, 556, 559, 560], "highest_longitudinal_frequency_at_gamma_cm-1": 570, "frequencies_at_zone_boundary_cm-1": {"q = (0, 1/2, 1) ≡ (1/2, 1/2, 0)": [25, 28, 29, 37, 42, 44, 44, 47, 58, 61, 62, 69, 72, 73, 77, 77, 89, 91, 94, 95, 99, 100, 105, 105, 110, 111, 118, 121, 124, 127, 133, 134, 136, 139, 141, 143, 149, 151, 151, 151, 155, 159, 161, 163, 163, 164, 165, 167, 181, 186, 192, 196, 198, 198, 200, 203, 204, 204, 207, 209, 215, 215, 219, 220, 223, 223, 231, 232, 237, 241, 242, 248, 263, 265, 268, 274, 274, 276, 279, 279, 285, 287, 288, 289, 291, 293, 299, 304, 307, 308, 404, 405, 405, 406, 406, 407, 481, 482, 486, 492, 496, 498, 517, 518, 526, 526, 529, 529, 549, 550, 553, 563, 564, 567], "q = (1/2, 0, 1/2)": [42, 42, 45, 45, 53, 53, 56, 56, 62, 62, 72, 72, 79, 79, 83, 83, 93, 93, 97, 97, 100, 100, 104, 104, 108, 108, 115, 115, 121, 121, 129, 129, 135, 135, 140, 140, 149, 149, 151, 151, 156, 156, 162, 162, 164, 164, 168, 168, 189, 189, 192, 192, 195, 195, 200, 200, 205, 205, 210, 210, 216, 216, 219, 219, 221, 221, 231, 231, 234, 234, 240, 240, 270, 270, 274, 274, 277, 277, 279, 279, 280, 280, 284, 284, 298, 298, 301, 301, 303, 303, 405, 405, 407, 407, 409, 409, 482, 482, 484, 484, 493, 493, 518, 518, 527, 527, 532, 532, 553, 553, 559, 559, 562, 562], "q = (0, 0, 3/2) ≡ (0, 1, 1/2)": [48, 48, 48, 48, 48, 48, 64, 64, 64, 64, 71, 71, 78, 78, 78, 78, 83, 83, 99, 99, 99, 99, 103, 103, 114, 114, 114, 114, 120, 120, 133, 133, 136, 136, 136, 136, 151, 151, 151, 151, 156, 156, 164, 164, 164, 164, 169, 169, 190, 190, 190, 190, 193, 193, 203, 203, 203, 203, 208, 208, 215, 215, 215, 215, 221, 221, 232, 232, 232, 232, 240, 240, 274, 274, 275, 275, 275, 275, 280, 280, 280, 280, 283, 283, 299, 299, 299, 299, 306, 306, 406, 406, 406, 406, 409, 409, 484, 484, 484, 484, 492, 492, 518, 518, 528, 528, 528, 528, 557, 557, 559, 559, 559, 559]}, "dispersion_cm-1": {"(ζ, 0, 0)": {"ζ = 0": [0, 0, 0, 21, 29, 47, 47, 53, 58, 62, 62, 67, 74, 75, 81, 85, 87, 87, "…", 552, 556, 559, 560, 569], "ζ = 3/4*": [24, 27, 32, 32, 41, 42, 48, 48, 57, 62, 64, 64, 71, 72, 75, "…", 550, 552, 563, 564, 567], "ζ = 3/2": [25, 28, 29, 37, 42, 44, 44, 47, 58, 61, 62, 69, 72, 73, 77, 77, "…", 550, 553, 563, 564, 567]}, "(ζ, ζ, 0)": {"ζ = 0": [0, 0, 0, 21, 29, 47, 47, 53, 58, 62, 62, 67, 74, 75, 81, 85, 87, 87, "…", 552, 556, 559, 560, 569], "ζ = 1/3*": [23, 24, 26, 33, 41, 44, 47, 48, 58, 61, 63, 64, 69, 73, 75, "…", 550, 553, 563, 563, 568], "ζ = 1/2": [25, 28, 29, 37, 42, 44, 44, 47, 58, 61, 62, 69, 72, 73, 77, 77, "…", 550, 553, 563, 564, 567]}, "(0, 0, ζ)": {"ζ = 0": [0, 0, 0, 21, 21, 47, 47, 53, 62, 62, 64, 67, 74, 74, 81, 85, 87, 87, 91, 91, 99, 107, 108, 108, "…", 538, 551, 551, 556, 556, 559, 570], "ζ = 3/4*": [33, 39, 39, 44, 45, 45, 50, 50, 57, 65, 65, 69, 70, 70, 88, 88, 91, 91, 91, 97, 100, 100, 108, "…", 531, 551, 552, 552, 563, 563, 565], "ζ = 3/2": [48, 48, 48, 48, 48, 48, 64, 64, 64, 64, 71, 71, 78, 78, 78, 78, 83, 83, 99, 99, 99, 99, 103, 103, 114, 114, 114, 114, 120, 120, 133, 133, 136, 136, 136, 136, 151, 151, 151, 151, 156, 156, 164, 164, 164, 164, "…", 492, 492, 518, 518, 528, 528, 528, 528, 557, 557, 559, 559, 559, 559]}}, "density_of_states": {"bin_width_cm-1": 40, "percent_of_modes": [2, 10, 12, 12, 12, 13, 9, 9, 0, 0, 5, 0, 7, 7, 2]}, "mean_frequency_cm-1": 239, "mean_frequency_by_element_cm-1": {"Nd": 100, "Si": 393, "S": 247}, "debye_temperature_of_the_mean_frequency_K": 458, "widest_gap_cm-1": 93, "branch_groups": [{"branches": 48, "range_cm-1": [0, 170], "kinetic_energy_percent": {"S": 48, "Nd": 45}}, {"branches": 24, "range_cm-1": [181, 248], "kinetic_energy_percent": {"S": 85}}, {"branches": 18, "range_cm-1": [262, 311], "kinetic_energy_percent": {"S": 88}}, {"branches": 6, "range_cm-1": [404, 409], "kinetic_energy_percent": {"S": 99}}, {"branches": 6, "range_cm-1": [481, 501], "kinetic_energy_percent": {"Si": 59, "S": 41}}, {"branches": 6, "range_cm-1": [516, 538], "kinetic_energy_percent": {"Si": 61, "S": 39}}, {"branches": 6, "range_cm-1": [549, 570], "kinetic_energy_percent": {"Si": 63, "S": 37}}], "zero_point_energy_meV_per_atom": 44.4, "vibrational_free_energy_meV_per_atom": {"50 K": 44, "100 K": 40, "200 K": 25, "298 K": -1, "600 K": -119, "1000 K": -333}, "vibrational_entropy_J_per_K_mol_atoms": {"50 K": 3.4, "100 K": 9.6, "200 K": 20.6, "298 K": 28.8, "600 K": 45.0, "1000 K": 57.4}, "isochoric_heat_capacity_J_per_K_mol_atoms": {"50 K": 5.8, "100 K": 12.5, "200 K": 19.1, "298 K": 21.8, "600 K": 24.0, "1000 K": 24.6}, "isochoric_specific_heat_at_298_K_J_per_g_K": 0.395, "mean_on_site_force_constant_N_per_m": {"Nd": 114, "Si": 304, "S": 144}, "rms_displacement_along_one_axis_at_298_K_Å": {"Nd": 0.113, "Si": 0.091, "S": 0.108}, "rms_displacement_along_one_axis_at_0_K_Å": {"Nd": 0.04, "Si": 0.048, "S": 0.054}, "rms_displacement_by_axis_at_298_K_Å": {"Nd": {"c": 0.113, "perpendicular to c": 0.113}, "Si": {"c": 0.091, "perpendicular to c": 0.09}, "S": {"c": 0.104, "perpendicular to c": 0.11}}}, "ground_state": {"method": "r²SCAN", "program": "our DFT code", "energy_above_hull_meV_per_atom": 15, "magnetic_order_without_4f_moments": "none"}, "notes_on_the_results": {"notes": ["The zone's boundary is listed only where a wave doubles the cell. The softest mode there has 77% of its kinetic energy on Nd and 20% on S. Nd moves furthest.", "The remaining notes are on the crystal's structure and ground state.", "The crystal lies 15 meV per atom above another structure of this formula, one built by analogy with a form of Gd₄Si₃S₁₂, in space group P2_1/c."]}, "run_times": {"this_property": ["Our DFT code, r²SCAN single point, 172 runs: from 14 s (38 atoms, 32 k-points) to 4.3 min (76 atoms, 16 k-points) on 16 vCPUs, summing to 3.0 h.", "Our DFT code, r²SCAN DFPT permittivity and Born charges with their ground state (38 atoms, 28 k-points, 192-point k-mesh for the field's response in a reduced basis): 18 min on 16 vCPUs (AMD EPYC).", "phonopy, phonon spectrum and thermal properties from given force constants (38 atoms): 10 s on 4 vCPUs (AMD EPYC).", "phonopy, phonon density of states from given force constants (38 atoms): 4 s on 4 vCPUs (AMD EPYC).", "phonopy, phonon dispersion from given force constants (38 atoms): 3 s on 4 vCPUs (AMD EPYC).", "Together these used 53 vCPU-hours."]}}